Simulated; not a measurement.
{"formula": "Ti3PdPtIn3", "space_group": "P-6", "property": "relaxed structure and formation energy", "method": {"name": "r²SCAN", "program": "dft", "known_error": "On alloys and other crystals with few anions or none in our tests, it missed measured formation enthalpies by 0.05 eV per atom and volumes by 1.5% on average. Its competing phases and elements may have used any of our builds. Put on one zero, their energies agreed within 0.13 meV per atom in nine of ten, but about one magnetic run in fifty ended in another state."}, "notes": ["A learned potential took the relaxation's first steps, and DFT finished it. No distortion of lower symmetry was looked for, except any that an order of spins or orbitals brings, so the crystal may be unstable against one.", "The values with spin–orbit coupling rest on a further run, with no atom moved and the spins started along c. All the others leave it out.", "The hull is built from a list of measured and predicted phases of these elements, in the same method. Most of those were relaxed by a learned potential and then loosely by DFT, which in a few left the potential's cell as it was.", "In our tests the cohesive energies of 22 transition metals missed by 0.4 eV per atom on average, and a compound carries its elements' errors in proportion.", "The states at the Fermi level are averaged over about 0.1 eV.", "Our list of phases has no other structure of this formula, so none was compared.", "r²SCAN can give a metal moments that are too large, or that the real one lacks, and can choose the wrong order."], "caution": "Some of these results are doubtful; see the notes after them.", "structure": {"cell": {"a": 7.414, "c": 3.045}, "sites": [["Ti", "3j", 0.0755, 0.3375, 0], ["Pd", "1b", 0, 0, 0.5], ["Pt", "1d", "1/3", "2/3", 0.5], ["In", "3k", 0.4255, 0.3283, 0.5]], "relaxed_in": "r²SCAN", "before_relaxation": {"source": "a calculated one from the Open Quantum Materials Database", "space_group": "P-6", "cell": {"a": 7.418, "c": 3.074}, "sites": [["Ti", "3j", 0.0761, 0.3379, 0], ["Pd", "1b", 0, 0, 0.5], ["Pt", "1d", "1/3", "2/3", 0.5], ["In", "3k", 0.4257, 0.3286, 0.5]]}}, "values": {"formation_energy_eV_per_atom": -0.548, "energy_above_hull_meV_per_atom": 12, "cohesive_energy_eV_per_atom": 4.43, "band_gap_eV": 0.0, "states_at_fermi_level_per_eV_per_atom": 0.39, "unenhanced_sommerfeld_coefficient_mJ_per_K2_per_mol_of_atoms": 0.92, "density_g_per_cm3": 9.05, "volume_Å3_per_atom": 18.12, "magnetic_order": "ferrimagnetic", "kind_of_order_is_decided_in_this_method": false, "net_moment_μB_per_formula_unit": 0.56, "formation_energy_with_spin_orbit_eV_per_atom": -0.547, "band_gap_with_spin_orbit_eV": 0.0, "states_at_fermi_level_with_spin_orbit_per_eV_per_atom": 0.39, "dimensions_of_bonding": 3, "is_polar": false, "nearest_neighbours_Å": {"Ti–Pt": 2.7, "Ti–Pd": 2.74, "Pd–In": 2.86}, "neighbours": {"Ti": "2 Pt at 2.70 Å, 2 Pd at 2.74 Å, 6 In (2 at 3.02, 2 at 3.04 and 2 at 3.05 Å) and 2 Ti at 3.04 Å", "Pd": "6 Ti at 2.74 Å, 3 In at 2.86 Å and 2 Pd at 3.04 Å", "Pt": "6 Ti at 2.70 Å, 3 In at 2.91 Å and 2 Pt at 3.04 Å", "In": "1 Pd at 2.86 Å, 1 Pt at 2.91 Å, 6 Ti (2 at 3.02, 2 at 3.04 and 2 at 3.05 Å) and 4 In (2 at 3.04 and 2 at 3.06 Å)"}, "lowest_mixture_of_other_formulas": [{"formula": "Ti3Pt", "space_group": "Pm-3n", "share_of_atoms": 0.357, "formation_energy_eV_per_atom": -0.694, "structure_is_from": "the Materials Project"}, {"formula": "Pd2In3", "space_group": "P-3m1", "share_of_atoms": 0.312, "formation_energy_eV_per_atom": -0.556, "structure_is_from": "the Materials Project"}, {"formula": "Ti2In5", "space_group": "P4/mbm", "share_of_atoms": 0.188, "formation_energy_eV_per_atom": -0.251, "structure_is_from": "the Materials Project"}, {"formula": "Ti3Pt2In3", "space_group": "P-62m", "share_of_atoms": 0.143, "formation_energy_eV_per_atom": -0.642, "structure_is_from": "Alexandria"}], "energy_above_that_mixture_meV_per_atom": 12}, "notes_on_the_results": {"notes": ["The formation energy is relative to ω-Ti (lower in r²SCAN than its usual form), fcc Pd (ferromagnetic in r²SCAN, unlike the real metal; the moments lower that metal by about 10 meV per Pd atom), fcc Pt and tetragonal In.", "The magnetic order is undecided, since the lowest states are too close to rank with confidence."]}, "run_times": {"relaxation_and_ground_state": ["The learned potential PET-MAD, first guess at the structure, which DFT may not use (8 atoms): 12 s on 4 vCPUs (AMD EPYC).", "r²SCAN single point, 4 runs (8 atoms): from 11 s (300 k-points, light settings) to 26 s (432 k-points, spin-polarised, light settings) on 4 vCPUs (AMD EPYC), summing to 69 s.", "r²SCAN single point, 8 runs (spin-polarised): from 13 s (8 atoms, 300 k-points, light settings) to 53 s (16 atoms, 384 k-points) on 16 vCPUs (AMD EPYC), summing to 4.0 min.", "r²SCAN relaxation, 2 runs (spin-polarised): 16 s (8 atoms, 300 k-points, 6 steps) and 82 s (16 atoms, 384 k-points, 4 steps) on 16 vCPUs (AMD EPYC).", "r²SCAN single point, 4 runs (16 atoms, spin-polarised, light settings): from 45 s (150 k-points) to 10 min (216 k-points) on 16 vCPUs (AMD EPYC), summing to 30 min.", "r²SCAN single point with band energies (8 atoms, 768 k-points, bands at 504 k-points, spin-polarised): 59 s on 16 vCPUs (AMD EPYC).", "r²SCAN single point with density of states (8 atoms, 160 k-points, 1,280-point k-mesh for the density of states, spin-polarised): 24 s on 16 vCPUs (AMD EPYC).", "r²SCAN+SOC single point with density of states (8 atoms, 160 k-points, 1,280-point k-mesh for the density of states): 99 s on 16 vCPUs (AMD EPYC).", "Together these used 10 vCPU-hours."]}}